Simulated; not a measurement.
{"formula": "Rh2O3", "space_group": "Pbcn", "property": "pair of antisites", "of": {"defect": "O and Rh on each other's sites", "charge": 0}, "method": {"name": "r²SCAN supercell, relaxed in a fixed cell", "program": "dft", "known_error": "It wasn't checked against measurement; in our tests larger cells changed it by up to 0.52 eV, and may change it by more where the two atoms aren't neighbours or leave their sites."}, "notes": ["Two nearby atoms of unlike elements, from among O and Rh, were exchanged in a supercell of 80 atoms that repeats every 10.4 Å, and all atoms were relaxed in the fixed cell.", "Only the neutral defect was calculated, though in a crystal with a gap a charged one may cost less.", "An element's sites are numbered in the order in which the structure lists them.", "The remaining notes are on the crystal's structure and ground state.", "The measured crystal that matches it was made under high pressure, and may be only metastable at normal pressure."], "caution": "The crystal's structure or ground state is in some doubt; see the notes after the results.", "structure": {"cell": {"a": 7.265, "b": 5.183, "c": 5.389}, "sites": [["Rh", "8d", 0.1063, 0.2497, 0.0308], ["O", "4c", 0, 0.5511, 0.25], ["O", "8d", 0.1512, 0.1062, 0.3872]], "relaxed_in": "r²SCAN", "starting_structure": "a measured one from the Crystallography Open Database"}, "values": {"energy_to_exchange_two_nearby_atoms_eV": 6.34}, "ground_state": {"method": "r²SCAN", "program": "dft", "energy_above_hull_meV_per_atom": 0, "magnetic_order": "none"}, "notes_on_the_results": {"notes": ["The cheapest pair that stays exchanged is O1–Rh (1.99 Å), whose exchange takes 6.34 eV.", "The mean distance to the atoms that were nearest to each site goes from 2.05 to 2.36 Å with Rh on O1's site (3 Rh and 1 O, which end at 1.87 to 2.86 Å) and from 2.06 to 2.32 Å with O on Rh's site (1 Rh and 5 O, which end at 1.42 to 3.01 Å). Those atoms are each site's nearest before the swap, and needn't be so afterwards. The distances that shorten by 0.4 Å or more, to under 3.6 Å, are 1 O–Rh from 2.86 to 2.06 Å, 1 O–O from 2.06 to 1.42 Å, 1 Rh–Rh from 3.89 to 3.17 Å, 1 Rh–Rh from 4.09 to 3.26 Å, 1 O–Rh from 3.17 to 2.69 Å, 1 O–Rh from 3.33 to 2.72 Å and 7 more, which may include new bonds. In all, 1 O and 1 Rh move by 0.9 Å.", "It has a moment of 2.00 μB. The crystal's gap in r²SCAN is 0.98 eV, and the swap leaves 2.0 empty states in it, about 0.5 eV above the valence band. Its filled levels lie up to about 0.1 eV above the valence band.", "A learned potential (PET-OMat) gave DFT its first guesses, and found no other low minimum by pushing the atoms around this pair, leaving aside any in which it goes back. Also relaxed: O2–Rh (2.03 Å), 1.13 eV higher. O1–Rh (2.11 Å) doesn't count, since on relaxing one of the two atoms goes back to its own site. Further pairs were relaxed only with that potential, which puts O2–Rh (2.09 Å) and O2–Rh (2.06 Å) higher, though it can misrank them. The relaxation kept any symmetry that the pair has, which may be all that stops its atoms from going back.", "The remaining notes are on the crystal's structure and ground state.", "In our tests on compounds of Rh, Ir, Pd, Pt or Au with oxygen or a halogen, so narrow a gap in r²SCAN was typically 45 to 65% narrower than HSE06's, which may itself be too wide."]}, "run_times": {"this_property": ["The learned potential PET-OMat, relaxations of a supercell with an antisite pair (80 atoms, 5 defect positions): 2.6 min on 16 vCPUs (AMD EPYC).", "r²SCAN relaxation in a fixed cell, 6 runs (80 atoms, 16 k-points): from 53 s (5 steps) to 5.0 min (spin-polarised, 14 steps) on 16 vCPUs (AMD EPYC), summing to 14 min.", "r²SCAN single point, 9 runs (80 atoms, spin-polarised): from 58 s (16 k-points) to 3.5 min (48 k-points) on 16 vCPUs (AMD EPYC), summing to 14 min.", "r²SCAN single point, 2 runs (20 atoms): 12 s (64 k-points) and 18 s (192 k-points) on 4 vCPUs (AMD EPYC).", "Together these used 8.2 vCPU-hours.", "Its runs, timed or not, include those on the perfect crystal."]}}